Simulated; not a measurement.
{"formula": "K6Si2O7", "space_group": "P2_1/c", "property": "doping limits", "method": {"name": "r²SCAN supercells of the charged native defects, at one k-point, corrected for their size, and set against HSE06's band edges", "program": "VASP 6.6.1, with our DFT code for the band edges and the permittivity, and pydefect 0.10.1 for the correction", "known_error": "Where two crystals' limits differed by 0.75 eV or more, the one with the lower value had reached the higher measured carrier density in 26 of 26 p-type pairs, mostly against three oxides, and 36 of 47 n-type ones, and in wide gaps the limits can be too hopeful by 0.7 eV or more."}, "notes": ["A limit is the Fermi level at which the first of these native defects costs nothing, and says nothing of whether a dopant dissolves or is shallow.", "The remaining notes are on the crystal's structure and ground state.", "The gap in r²SCAN is typically 20 to 30% too narrow, by our tests."], "caution": "Some of these results are doubtful; see the notes after them.", "structure": {"cell": {"a": 6.436, "b": 8.87, "c": 10.855, "beta": 124.88}, "sites": [["K", "4e", 0.1028, 0.2179, 0.2224], ["K", "4e", 0.2931, 0.5262, 0.0454], ["K", "4e", 0.4708, 0.149, 0.0857], ["Si", "4e", 0.174, 0.636, 0.6263], ["O", "2a", 0, 0, 0], ["O", "4e", 0.0054, 0.2147, 0.4346], ["O", "4e", 0.2391, 0.5818, 0.7878], ["O", "4e", 0.4279, 0.6589, 0.6287]], "relaxed_in": "r²SCAN", "starting_structure": "a measured one from the Crystallography Open Database"}, "values": {"host_band_gap_eV": 5.25, "p_type_limit_above_valence_band_eV": 0.45, "n_type_limit_below_conduction_band_eV": 0.76, "growth_for_these_limits": "the best for each doping", "are_only_lower_bounds": true}, "ground_state": {"method": "r²SCAN", "program": "our DFT code", "energy_above_hull_meV_per_atom": 0, "magnetic_order": "none"}, "notes_on_the_results": {"notes": ["The limits are from vacancies of K, Si and O; the vacancy of a whole Si₂O₇ ion; interstitial K, Si and O; the antisites O on K, O on Si, K on O and Si on O. Of the sites of O, only three were calculated. Net charges are in brackets, with any spin. With its electrons paired, each is taken at its usual charges, or, if it has none, at growing charges of both signs, up to one that is too great for it, and beyond 4 only as far as its ions' full charges lead. Unpaired electrons are tried where one of those states has a level for them. A listed state needn't be the defect's stable one anywhere in the gap, and at a high charge may include carriers that the host traps beside it. No molecular ion was calculated as an interstitial. The supercell has 60 atoms, and its images lie 10.9 Å apart. There, at one mean-value k-point, away from Γ, VASP relaxed 99 defect structures with PBEsol, and then, with r²SCAN, each defect's best at each charge that it held. A relaxation stops, often at its first step in the second functional, once it is predicted to gain under 4 meV more in the first or 8 meV in the second, and that gain is counted. One that runs out of steps may have up to 50 meV left. The size correction (after Kumagai and Oba) uses a static permittivity of 6.3 to 7.8 by axis.", "Aligned by the mean electrostatic potential, HSE06's valence-band top lies 0.78 eV below r²SCAN's, and its conduction-band bottom 0.22 eV above r²SCAN's, whose gap is 4.24 eV with the supercell's settings. The chemical potentials are bounded by the crystal's competing phases, calculated in our DFT code with r²SCAN at 0 K, and by O₂ at 1000 K and 1 bar, with free energies from CODATA and the NIST-JANAF tables. Any lower form of its own formula is ignored.", "p-type limit: 0.45 eV, counted from the valence-band top into the gap. With the Fermi level there, the O vacancy (2+) costs nothing. This is in the growth that favours p-type doping most, with chemical potentials, counted from the elements at 0 K, of −1.99 eV for K, −7.94 eV for Si and −1.10 eV for O, in equilibrium with O₂ gas at 1000 K and 1 bar and solid K₂SiO₃ (structure by analogy).", "In that growth, with the Fermi level at the valence-band top, the formation energies, in the order in which the donors would pin it, are −0.89 eV for the O vacancy (2+), −0.30 eV for interstitial K (+), 1.65 eV for K on O (3+), 3.28 eV for the Si₂O₇ vacancy (5+, spin 1/2), 4.06 eV for the Si₂O₇ vacancy (6+), 2.58 eV for K on O (2+, spin 1/2), 2.78 eV for the O vacancy (+, spin 1/2), 9.54 eV for Si on O (3+, spin 1/2), 4.69 eV for K on O (+), 4.96 eV for O on Si (+, spin 1/2), 10.56 eV for Si on O (2+) and 13.16 eV for Si on O (+, spin 1/2). Where a defect costs more at a greater charge, by these energies it never takes that charge with the Fermi level in the gap. For interstitial Si (4+), a lower form of Si on O (2+), Si on O (4+) and Si on O (6+) there is only a rough estimate from PBEsol, by which each would pin the Fermi level later. Around the O vacancy (2+), one O atom nearby moves 1.8 Å, to lie between two empty sites, and then has 2 Si at 1.72 Å, while one other O atom moves 1.2 Å towards the site.", "n-type limit: 0.76 eV, counted from the conduction-band bottom into the gap. With the Fermi level there, the K vacancy (−) costs nothing. This is in the growth that favours n-type doping most, with chemical potentials, counted from the elements at 0 K, of 0.00 eV for K, −0.28 eV for Si and −5.00 eV for O, in equilibrium with elemental K and solid KSi from the Materials Project.", "In that growth, with the Fermi level at the conduction-band bottom, the formation energies, in the order in which the acceptors would pin it, are −0.76 eV for the K vacancy (−), 1.75 eV for Si on O (2−), 2.66 eV for O on K (2−, spin 1/2), 6.35 eV for the Si vacancy (4−), 3.31 eV for interstitial O (2−), 1.84 eV for Si on O (−, spin 1/2), 6.85 eV for the Si vacancy (3−, spin 1/2), 3.71 eV for interstitial O (−, spin 1/2), 4.82 eV for O on K (−), 12.64 eV for O on Si (2−) and 14.21 eV for O on Si (−, spin 1/2). For a lower form of interstitial O (2−), O on K (3−), O on Si (4−) and O on Si (3−) there is only a rough estimate from PBEsol, by which each would pin the Fermi level later. Around the K vacancy (−), its 6 nearest O (at first 2.74 to 3.26 Å away) move by up to 0.3 Å outwards and 0.1 Å inwards, and its nearest Si (at first 3.23 Å away) moves about 0.05 Å outwards.", "HSE06 often falls short in a gap this wide. DD-RSH-CAM, a hybrid whose exact exchange follows the crystal's screening in r²SCAN, puts the band edges 7.9 eV apart, by our DFT code and without spin–orbit coupling. In oxides that is often 0.5 eV or more too wide. With its edges in place of HSE06's, the same defects would give a p-type limit of 2.36 eV and an n-type limit of 1.53 eV. That can't be trusted across so large a difference, but the limits from HSE06 are probably too hopeful.", "O on K (+) and O on Si (2+) are left out, since each doesn't hold that charge here, and takes electrons from the valence band or from distant atoms. O on Si (6−), K on O (−), Si on O (4−) and Si on O (3−) are left out, since each doesn't hold that charge here, and gives electrons to the conduction band or to distant atoms. Whether a defect holds a charge was tested only in PBEsol or r²SCAN, so a state that is left out might be held with the Fermi level between r²SCAN's band edge and HSE06's. The p-type limit lies beyond r²SCAN's own band edge, so such a state could pin the Fermi level sooner. One of the runs for O on Si (2+) gave no usable energy, so a cheaper form may have been missed.", "A self-trapped hole in the perfect crystal, which isn't counted here, costs nothing with the Fermi level 0.83 eV above the valence-band top, so by this method it pins the Fermi level there first."]}, "run_times": {"this_property": ["Our DFT code, r²SCAN single point (30 atoms, 24 k-points): 13 s on 4 vCPUs (AMD EPYC).", "Our DFT code, HSE06 single point (30 atoms, 12 k-points): 91 s on 16 vCPUs (AMD EPYC).", "Our DFT code, r²SCAN single point with band energies (30 atoms, 40 k-points, bands at 4 k-points): 10 s on 16 vCPUs (AMD EPYC).", "Our DFT code, r²SCAN DFPT Γ-point phonons, permittivity and Born charges with their ground state (30 atoms, 24 k-points, further k-points of its own for the field's response): 84 s on 16 vCPUs (AMD EPYC).", "pydefect, finite-size charge corrections, 121 runs: 2 to 3 s each on 4 vCPUs, summing to 4.3 min.", "Our DFT code, r²SCAN DFPT permittivity and Born charges with their ground state (30 atoms, 24 k-points, further k-points of its own for the field's response): 2.4 min on 4 vCPUs (Intel Xeon Platinum 8259CL).", "Our DFT code, RPA@r²SCAN dielectric matrix at one q-point with its ground state (30 atoms, 2 k-points, 2,121 empty bands, 100 eV screening cutoff): 1.8 min on 16 vCPUs (AMD EPYC).", "Our DFT code, DD-RSH-CAM single point (30 atoms, 12 k-points): 96 s on 16 vCPUs (Intel Xeon 6975P-C).", "Its runs, timed or not, include those on the perfect crystal, and any on an element, but not those behind its hull of competing phases."]}}